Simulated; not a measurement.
{"material": "amorphous Al₅₅Zr₂₅Ba₂₀ oxynitride with 13% N", "family": "amorphous high-κ oxides", "design": {"base": "Al", "second": "Zr", "second_percent": 25, "third": "Ba", "third_percent": 20, "fourth": null, "fourth_percent": 0, "nitrogen": 13}, "nominal_atomic_percent": {"Al": 22.62, "Ba": 8.22, "N": 7.65, "O": 51.23, "Zr": 10.28}, "method": "One cell of this glass, which learned potentials quenched from the melt and DFT then relaxed. One cell's values scatter about the glass's. Springs kept the hot anions from pairing. So fast a quench leaves more disorder than a real glass has, and the composition may really crystallise or unmix. VASP then calculated the cells in r²SCAN+rVV10 at one k-point, without spin. A cell counts as relaxed if no force is over 0.15 eV/Å. A learned potential proposes how the ions follow a strain or a field, and directions in which it slides are pinned. That can leave one cell's modulus a fifth too high. The moduli are Voigt's averages, an upper bound. Neighbours are counted within 1.32 times the cation's usual distance to its three nearest anions, and their means are over the cations. The mean bond length averages each kind of bond's median. The formation energy is from the elements' crystals and molecules, whose runs had their own cutoff and k-meshes, with no correction. The electrons' responses are plain r²SCAN's. The spectrum is of independent electrons on a finer mesh, with the empty bands raised by HSE06's shift. Tauc's line is fitted where α is 30,000 to 200,000 per cm, and no gap is given where it ends well below the cells' lowest transitions. The index is at 633 nm, from ε∞ in a finite field, with that spectrum's dispersion.", "check_against_measurements": {"summary": "Against measurements on dense films and bulk glasses of oxides and oxynitrides, this method's mean error, and its root-mean-square error in a change, were: density 1% low and 5% (45 cases); Young's modulus 18% low and 21% (29 cases); index 1% high and 3% (34 cases); dielectric constant κ 3% low and 37% (76 cases); Tauc gap 13% low and 23% (31 cases, and 1 with no value). Over amorphous materials of all sorts, they were 1% high and 2% for 50 bond lengths, and 1% high and 13% for 53 coordination numbers. No formation energy or thermal conductivity was compared.", "properties": {"density": {"bar": "met", "least_change_taken_as_resolved": "12%"}, "Young's modulus": {"bar": "missed, with an error in a change of 21% (23% among films), against a bar of 11% and 64% for predicting no change", "least_change_taken_as_resolved": "26%"}, "refractive index": {"bar": "missed, with an error in a change of 4.1% among films, against a bar of 3.5% and 19% for predicting no change", "least_change_taken_as_resolved": "7%"}, "dielectric constant κ": {"bar": "missed, with an error in a change of 37% (45% among films), against a bar of 15% and 90% for predicting no change", "least_change_taken_as_resolved": "57%"}, "Tauc gap": {"bar": "missed, with an error in a change of 23%, against a bar of 9% and 39% for predicting no change", "least_change_taken_as_resolved": "26%"}, "mean bond length": {"bar": "missed, with an error in a change of 2.7% among films, against a bar of 2% and 22% for predicting no change", "least_change_taken_as_resolved": "4%"}, "mean coordination number": {"bar": "missed, with an error in a change of 13% (15% among films), against a bar of 10% and 69% for predicting no change", "least_change_taken_as_resolved": "17%"}}}, "atoms_in_the_cell": {"Al": 22, "Ba": 8, "N": 8, "O": 51, "Zr": 11}, "density_g_per_cm3": 4.303, "youngs_modulus_gpa": 104.38, "mean_coordination": 5.293, "mean_bond_length_angstrom": 2.19, "formation_energy_ev_per_atom": -3.085, "static_dielectric_constant": 13.14, "refractive_index": 1.897, "tauc_gap_ev": 4.263, "bulk_modulus_gpa": 79.307, "shear_modulus_gpa": 40.753, "electronic_dielectric_constant": 3.487, "hse06_gap_between_levels_at_gamma_ev": 3.802, "failures": [], "structure_from_the_learned_potential": {"cubic_cell_side_angstrom": 11.167, "positions_angstrom": {"Al": [[5.576, 0.549, 4.084], [0.206, 8.931, 1.386], [1.349, 10.786, 6.541], [0.371, 2.262, 10.13], [4.288, 6.175, 2.051], [7.0, 10.694, 1.839], [8.629, 1.567, 3.617], [3.111, 3.646, 9.593], [2.841, 8.73, 8.076], [5.626, 4.463, 10.767], [3.44, 5.708, 7.068], [4.911, 2.272, 1.851], [9.371, 0.164, 7.311], [7.812, 9.945, 4.736], [0.025, 6.61, 2.812], [9.702, 0.49, 0.904], [8.161, 9.796, 10.212], [4.4, 10.083, 6.301], [9.508, 7.204, 11.165], [8.96, 2.954, 8.49], [8.1, 5.79, 8.922], [5.351, 9.534, 9.141]], "Ba": [[8.774, 4.125, 1.064], [3.401, 10.561, 0.546], [9.434, 4.587, 5.327], [1.218, 2.909, 6.998], [10.04, 8.009, 6.91], [2.166, 6.833, 10.623], [6.02, 2.128, 7.506], [5.825, 4.47, 4.426]], "N": [[6.46, 8.672, 4.763], [6.086, 3.177, 0.823], [6.661, 8.792, 10.158], [6.573, 8.951, 2.033], [8.023, 11.147, 0.311], [0.657, 9.472, 5.506], [5.213, 8.964, 7.43], [7.319, 0.204, 3.612]], "O": [[10.892, 0.677, 10.68], [9.56, 6.146, 3.212], [3.152, 1.896, 1.597], [3.727, 4.548, 2.558], [2.667, 4.366, 11.108], [9.136, 8.972, 3.948], [1.404, 11.082, 2.94], [9.321, 1.773, 2.003], [3.397, 6.817, 3.731], [5.149, 5.869, 6.73], [1.054, 8.75, 8.568], [8.683, 1.748, 7.244], [2.873, 10.328, 7.296], [10.634, 3.011, 8.864], [8.639, 10.17, 6.256], [2.622, 7.319, 6.907], [9.572, 6.104, 9.855], [4.071, 7.936, 1.479], [8.359, 4.443, 7.8], [10.929, 7.227, 1.042], [0.04, 0.12, 7.654], [1.148, 9.433, 0.031], [7.846, 7.161, 7.827], [3.618, 9.137, 5.01], [9.989, 0.832, 4.531], [4.848, 3.404, 9.515], [0.185, 3.091, 0.487], [5.927, 6.473, 2.76], [1.743, 3.023, 3.644], [4.836, 2.1, 3.64], [2.715, 4.928, 8.453], [0.785, 6.254, 4.693], [3.695, 8.869, 9.631], [5.545, 0.196, 9.473], [4.306, 10.731, 3.252], [3.023, 4.512, 5.813], [7.608, 6.309, 5.062], [5.639, 0.649, 1.341], [2.015, 2.259, 9.433], [8.005, 3.12, 4.103], [9.684, 8.867, 10.589], [6.909, 5.517, 10.177], [9.126, 10.422, 8.832], [5.172, 0.4, 5.79], [0.776, 8.316, 2.998], [1.974, 0.953, 5.57], [7.902, 2.52, 9.804], [1.102, 5.293, 2.267], [10.305, 10.245, 1.82], [4.774, 5.877, 0.325], [8.145, 6.962, 1.088]], "Zr": [[4.909, 8.658, 3.336], [6.233, 7.507, 0.464], [1.957, 8.038, 4.903], [10.835, 10.351, 3.895], [11.122, 10.052, 9.605], [6.356, 7.462, 6.552], [1.818, 3.512, 1.463], [7.839, 7.404, 3.302], [2.324, 4.989, 4.025], [6.588, 1.421, 10.789], [2.673, 1.135, 3.702]]}}, "structure_relaxed_by_dft": {"cubic_cell_side_angstrom": 11.182, "positions_angstrom": {"Al": [[5.589, 0.555, 4.076], [0.2, 8.949, 1.377], [1.332, 10.815, 6.546], [0.37, 2.262, 10.126], [4.316, 6.174, 2.075], [7.008, 10.709, 1.841], [8.643, 1.577, 3.614], [3.12, 3.648, 9.601], [2.717, 8.724, 8.106], [5.629, 4.475, 10.774], [3.448, 5.748, 7.086], [4.913, 2.297, 1.864], [9.363, 0.14, 7.33], [7.842, 9.948, 4.725], [0.043, 6.62, 2.813], [9.712, 0.506, 0.898], [8.137, 9.813, 10.233], [4.385, 10.099, 6.323], [9.511, 7.213, 0.009], [8.96, 2.943, 8.492], [8.12, 5.788, 8.936], [5.337, 9.553, 9.145]], "Ba": [[8.784, 4.14, 1.051], [3.417, 10.538, 0.58], [9.466, 4.601, 5.318], [1.221, 2.962, 6.988], [10.051, 7.977, 6.838], [2.179, 6.827, 10.688], [6.003, 2.042, 7.527], [5.839, 4.489, 4.509]], "N": [[6.51, 8.661, 4.75], [6.091, 3.19, 0.823], [6.631, 8.81, 10.188], [6.581, 8.965, 2.041], [8.027, 11.168, 0.317], [0.668, 9.491, 5.492], [5.34, 9.063, 7.414], [7.339, 0.203, 3.617]], "O": [[10.887, 0.684, 10.68], [9.591, 6.14, 3.202], [3.161, 1.894, 1.613], [3.752, 4.546, 2.574], [2.7, 4.346, 11.13], [9.164, 8.986, 3.923], [1.439, 11.103, 2.961], [9.327, 1.789, 1.998], [3.413, 6.827, 3.714], [5.151, 5.951, 6.756], [0.974, 8.718, 8.576], [8.651, 1.718, 7.267], [2.845, 10.3, 7.303], [10.642, 2.985, 8.846], [8.666, 10.164, 6.246], [2.607, 7.34, 6.912], [9.575, 6.075, 9.909], [4.102, 7.943, 1.486], [8.383, 4.444, 7.807], [10.931, 7.244, 1.052], [0.011, 0.087, 7.664], [1.134, 9.445, 0.012], [7.896, 7.179, 7.869], [3.643, 9.132, 5.027], [10.014, 0.841, 4.511], [4.859, 3.404, 9.525], [0.197, 3.099, 0.47], [5.948, 6.472, 2.797], [1.755, 3.033, 3.66], [4.85, 2.113, 3.65], [2.741, 4.955, 8.475], [0.785, 6.274, 4.673], [3.68, 8.852, 9.59], [5.525, 0.2, 9.51], [4.329, 10.733, 3.261], [3.044, 4.558, 5.825], [7.668, 6.316, 5.089], [5.652, 0.663, 1.358], [2.01, 2.277, 9.418], [8.014, 3.127, 4.115], [9.659, 8.878, 10.623], [6.907, 5.517, 10.168], [9.099, 10.422, 8.848], [5.119, 0.408, 5.768], [0.799, 8.331, 2.982], [1.988, 0.976, 5.609], [7.924, 2.528, 9.832], [1.134, 5.319, 2.251], [10.334, 10.28, 1.809], [4.794, 5.882, 0.346], [8.144, 6.972, 1.093]], "Zr": [[4.934, 8.657, 3.366], [6.23, 7.53, 0.465], [1.966, 8.059, 4.893], [10.86, 10.378, 3.876], [11.084, 10.056, 9.615], [6.401, 7.517, 6.591], [1.824, 3.51, 1.467], [7.866, 7.393, 3.309], [2.34, 4.996, 4.021], [6.586, 1.441, 10.816], [2.706, 1.141, 3.73]]}}, "run_times": ["melt and quench on the learned potential PET-MAD-S 1.6 (with VASP's single points, to correct its pressure), 6 runs (95 to 104 atoms): 3,603 to 7,290 s each on 4 vCPUs (AMD EPYC, Intel Xeon).", "r²SCAN+rVV10 relaxation in VASP, 6 runs (95 to 104 atoms): 446 to 1,384 s each on 16 vCPUs (AMD EPYC, Intel Xeon).", "r²SCAN response to a field in VASP, 4 runs (97 to 104 atoms): 1,178 to 1,923 s each on 16 vCPUs (AMD EPYC).", "r²SCAN+rVV10 force constants in VASP, 4 runs (97 to 104 atoms): 501 to 4,956 s each on 16 vCPUs (AMD EPYC).", "r²SCAN+rVV10 elastic constants in VASP, 6 runs (95 to 104 atoms): 721 to 1,207 s each on 16 vCPUs (AMD EPYC, Intel Xeon).", "HSE06 levels in VASP, 4 runs (97 to 104 atoms): 248 to 424 s each on 16 vCPUs (AMD EPYC).", "r²SCAN optical spectrum in VASP, 4 runs (97 to 104 atoms): 811 to 1,325 s each on 16 vCPUs (AMD EPYC)."]}